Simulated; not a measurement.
{"formula": "Li3AuO3", "space_group": "P4_2/mnm", "property": "Bader charges", "method": {"name": "r²SCAN, with Bader's analysis of the density", "program": "our DFT code", "known_error": "In our tests on over 100 crystals, our DFT code's and VASP's mean charges of an element differed by 0.01 e in the median, and by about 0.3 e at most, in perchlorates, where our DFT code's match a calculation with all the electrons."}, "notes": ["Sites are numbered by element in the order of the structure's list, and are given only where an element's atoms differ by 0.05 e or more.", "A Bader charge is not an oxidation state: in a salt it's usually smaller, and in an alloy it also counts how the atoms share the space.", "Our own script averages the atoms' charges, and gives any maximum of the density on a bond between two like atoms of a non-metal or metalloid to those atoms.", "The values leave out spin–orbit coupling.", "The remaining notes are on the crystal's structure and ground state.", "In our tests on compounds of Rh, Ir, Pd, Pt or Au with oxygen or a halogen, the gap in r²SCAN was typically 30 to 50% narrower than HSE06's, which may itself be too wide."], "structure": {"cell": {"a": 9.11, "c": 3.56}, "sites": [["Li", "4f", 0.1674, 0.1674, 0], ["Li", "8i", 0.1411, 0.5917, 0], ["Au", "4f", 0.3819, 0.3819, 0], ["O", "4g", 0.3931, 0.6069, 0], ["O", "8i", 0.1636, 0.381, 0]], "relaxed_in": "r²SCAN", "starting_structure": "a measured one from the Crystallography Open Database"}, "values": {"mean_charges_e": {"Li": 0.89, "Au": 1.03, "O": -1.23}, "charges_of_unlike_sites_e": {"O1": -1.13, "O2": -1.28}, "mean_basin_volumes_Å3": {"Li": 3.0, "Au": 19.2, "O": 15.2}}, "ground_state": {"method": "r²SCAN", "program": "our DFT code", "energy_above_hull_meV_per_atom": 0, "magnetic_order": "none"}, "run_times": {"this_property": ["Our DFT code, r²SCAN single point with Bader charges (28 atoms, 126 k-points): 22 s on 4 vCPUs (AMD EPYC)."]}}